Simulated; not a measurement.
{"formula": "C6H4BrNO2Pb", "space_group": "C2/c", "property": "refractive index and optical absorption", "method": {"name": "r²SCAN+rVV10 by independent particles, moved to HSE06's gap, without excitons, local fields, phonons or spin–orbit coupling", "program": "dft", "known_error": "In our tests on 54 crystals with direct gaps over 1.2 eV, it missed the refractive index measured below the gap by 3% on average, while Abbe numbers were about a quarter too high, and absorption near the edge was often only half the measured."}, "notes": ["Local fields, which are strong in a molecule or a molecular ion, would lower the index most along its bonds, and can halve the birefringence, though they hardly changed a carbonate's. If p, d or f levels of Pb form a band edge, spin–orbit coupling mixes them, which can brighten a weak or forbidden transition, though not one that parity forbids, and can shrink the spread between polarisations.", "The onsets share the error of HSE06's gap. In our tests on 150 semiconductors to which it gave 1 to 4 eV, HSE06 missed the measured gap by 0.3 eV on average, and was up to about 1 eV too narrow in ionic ones.", "In our tests on five halides of Tl or Pb, HSE06's gap with the coupling was 0.4 to 1.0 eV narrower than the measured one.", "Coordinates of k are in the reciprocal axes of the conventional cell.", "The remaining notes are on the crystal's structure and ground state.", "The gap in r²SCAN+rVV10 is typically 20 to 30% too narrow, by our tests."], "caution": "Some of these results are doubtful; see the notes after them.", "structure": {"cell": {"a": 11.644, "b": 17.179, "c": 7.674, "beta": 92.7}, "sites": [["N", "8f", 0.1941, 0.159, 0.2968], ["H", "8f", 0.0195, 0.1887, 0.9316], ["H", "8f", 0.0927, 0.0839, 0.4347], ["H", "8f", 0.1839, 0.354, 0.2967], ["H", "8f", 0.2158, 0.2568, 0.8327], ["Pb", "8f", 0.1813, 0.4473, 0.816], ["C", "8f", 0.0118, 0.3466, 0.5261], ["C", "8f", 0.0478, 0.2034, 0.4815], ["C", "8f", 0.0743, 0.2804, 0.4449], ["C", "8f", 0.11, 0.1445, 0.4064], ["C", "8f", 0.1603, 0.2952, 0.3303], ["C", "8f", 0.2171, 0.2334, 0.2576], ["O", "8f", 0.0594, 0.4126, 0.534], ["O", "8f", 0.0861, 0.3318, 0.9183], ["Br", "8f", 0.1602, 0.0614, 0.8815]], "relaxed_in": "r²SCAN+rVV10", "starting_structure": "a measured one from the Crystallography Open Database"}, "values": {"refractive_index_at_long_wavelengths": 1.92, "electronic_permittivity": 3.68, "refractive_index_at_589_nm": 1.98, "refractive_index_at_589_nm_by_polarisation": {"at 38° from c": 1.84, "along b": 2.03, "at 35° from a": 2.05}, "birefringence_at_long_wavelengths": 0.198, "birefringence_at_589_nm": 0.212, "abbe_number": 21, "onset_of_direct_absorption_at_1_per_μm_eV": 3.82, "onset_above_band_gap_eV": 0.08, "onset_of_direct_absorption_at_10_per_μm_eV": 4.59, "direct_absorption_at_589_nm_per_μm": 0, "efficiency_of_an_ideal_solar_cell_0.5_μm_thick_by_direct_absorption_percent": 0.2}, "ground_state": {"method": "r²SCAN+rVV10", "program": "dft", "energy_above_hull_meV_per_atom": 196, "magnetic_order": "none"}, "notes_on_the_results": {"notes": ["Every transition is moved up by 0.81 eV, which makes the least direct gap 3.78 eV, as in HSE06. The band gap in HSE06 is 3.74 eV, and without phonons nothing is absorbed between the two.", "The transition across r²SCAN+rVV10's least direct gap, at a point near k = (0.2, 0.08, 0.09), is weak: its Kane energy 2|p|²/m is 0.02 eV, as a mean over polarisations. The first transition at that point whose mean Kane energy is 1 eV or more lies 1.43 eV higher.", "Some polarisation reaches 1 per μm at 3.80 eV, and at 3.95 eV all of them do, a spread of 0.15 eV. The first polarisation lies nearly perpendicular to the ab plane and the last at 26° from a, 72° apart.", "Up to 11 eV, the mean ε₂, smoothed by 0.1 eV, has peaks of 0.84 at 4.2 eV, 2.7 at 4.9 eV and 6.9 at 6.3 eV.", "Spin–orbit coupling, which is left out, narrows the least direct gap by 0.07 eV, and may move the onsets by as much."]}, "run_times": {"this_property": ["HSE06 single point with band energies (60 atoms, 12 k-points, bands at 4 k-points): 42 s on 32 vCPUs (AMD EPYC).", "r²SCAN+rVV10 single point with independent-particle optics (60 atoms, 24 k-points, 12-point k-mesh for the optics, 301 bands, k·p interpolation between the k-points): 51 s on 16 vCPUs (AMD EPYC).", "r²SCAN+rVV10 single point with independent-particle optics (60 atoms, 24 k-points, 1 k-point for the optics, 91 empty bands): 36 s on 16 vCPUs (AMD EPYC).", "Together these used 46 vCPU-minutes."]}}